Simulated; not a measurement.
{"formula": "Pr6Ti2O6S7", "space_group": "P2_1/m", "property": "orbital make-up of the electronic states", "method": {"name": "r²SCAN, with Löwdin's projections of the states", "program": "our DFT code", "known_error": "In our tests on 61 crystals, our DFT code and VASP agreed within 0.05 eV on a centre and 1 point on a share nine times in ten, but another choice of orbitals often changes a share by 10 to 60% of itself, and typically moves a centre by 0.1 eV, or by 0.3 for an early metal's d and 0.7 for a metal's p."}, "notes": ["Our DFT code projects the states on free atoms' orbitals, made orthogonal by Löwdin's method, and our own script averages over energy, so counts and shares are approximate.", "A shell's centre is the mean energy of the middle 80% of its filled states, over all its element's atoms, and its marks are the means around their 10% and 90% points. Its count includes its share of the bonds, so a formally empty shell has one too.", "What a shell has below the lowest energy that is counted, as in the 2s bands of N, O and F, is left out, so its count can be short.", "Energies are from the valence-band top, and states are counted down to −12 eV. A shell may have gaps between its marks, so its centre is a mean and needn't be a level. Weight in a distant band can pull a mark far out, and the centre too.", "The shares of the highest filled and the lowest empty state are means over any states that are degenerate with them. Those within 0.3 eV can differ, since a flatter band nearby can outweigh that state.", "The rest of the states lies in shells that aren't named, such as most elements' outer s, or in no orbital, as between the atoms. Most metals' empty p shells aren't projected on, so their neighbours' counts and shares take in part of that weight.", "The d shell of Pr is wide enough to take in part of the neighbours' states, so its weight in the filled states can be too high.", "The remaining notes are on the crystal's structure and ground state.", "Pr is calculated as trivalent, with its 4f electrons held in the core, so their moment and levels are left out. Its PAW file is pslibrary's, regenerated with an added f projector that was set by agreement with VASP.", "Pr's filled 4f level can really lie above the anions' bands, and narrow the gap greatly.", "The gap in r²SCAN is typically 20 to 30% too narrow, by our tests."], "values": {"filled_shells": {"Pr 5d": {"electrons_per_atom": 1.5, "centre_eV": -3.08, "lower_mark_eV": -8.6, "upper_mark_eV": -1.1}, "Ti 3d": {"electrons_per_atom": 2.1, "centre_eV": -4.07, "lower_mark_eV": -5.0, "upper_mark_eV": -1.9}, "O 2p": {"electrons_per_atom": 4.8, "centre_eV": -3.58, "lower_mark_eV": -4.8, "upper_mark_eV": -1.7}, "S 3p": {"electrons_per_atom": 4.7, "centre_eV": -1.84, "lower_mark_eV": -3.6, "upper_mark_eV": -0.7}}, "shares_within_0.3_eV_of_the_valence_band_top_percent": {"S 3p": 85, "O 2p": 6, "Pr 5d": 4, "Ti 3d": 2, "the rest": 3}, "shares_within_0.3_eV_of_the_conduction_band_bottom_percent": {"Ti 3d": 43, "Pr 5d": 39, "S 3p": 8, "O 2p": 5, "the rest": 5}, "shares_of_the_highest_filled_state_percent": {"S 3p": 87, "O 2p": 5, "Pr 5d": 3, "Ti 3d": 2, "the rest": 3}, "shares_of_the_lowest_empty_state_percent": {"Pr 5d": 57, "Ti 3d": 25, "S 3p": 8, "O 2p": 3, "the rest": 6}}, "structure": {"cell": {"a": 12.104, "b": 3.923, "c": 16.677, "beta": 97.68}, "sites": [["Pr", "2e", 0.0244, 0.25, 0.2085], ["Pr", "2e", 0.094, 0.25, 0.6189], ["Pr", "2e", 0.4367, 0.25, 0.6087], ["Pr", "2e", 0.4762, 0.25, 0.8757], ["Pr", "2e", 0.7813, 0.25, 0.6254], ["Pr", "2e", 0.8213, 0.25, 0.9733], ["Ti", "2e", 0.2948, 0.25, 0.1862], ["Ti", "2e", 0.7221, 0.25, 0.2654], ["O", "2e", 0.1669, 0.25, 0.1141], ["O", "2e", 0.226, 0.25, 0.2753], ["O", "2e", 0.2943, 0.25, 0.7166], ["O", "2e", 0.6829, 0.25, 0.8299], ["O", "2e", 0.8705, 0.25, 0.2894], ["O", "2e", 0.953, 0.25, 0.7143], ["S", "2e", 0.0528, 0.25, 0.9201], ["S", "2e", 0.0787, 0.25, 0.4404], ["S", "2e", 0.3835, 0.25, 0.0367], ["S", "2e", 0.4003, 0.25, 0.4324], ["S", "2e", 0.5016, 0.25, 0.2548], ["S", "2e", 0.7029, 0.25, 0.1271], ["S", "2e", 0.7332, 0.25, 0.4286]], "relaxed_in": "r²SCAN", "starting_structure": "a measured one from the Crystallography Open Database"}, "ground_state": {"method": "r²SCAN", "program": "our DFT code", "energy_above_hull_meV_per_atom": 2, "magnetic_order_without_4f_moments": "none"}, "run_times": {"this_property": ["Our DFT code, r²SCAN single point with density of states (42 atoms, 63 k-points, 280-point k-mesh for the density of states): 3.0 min on 16 vCPUs (AMD EPYC)."]}}